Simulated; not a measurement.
{"formula": "Ba4GaTaO8", "space_group": "Cmmm", "property": "large polarons", "method": {"name": "r²SCAN, by Fröhlich's model and Feynman's solution of it, from the band masses, the Born charges and the vibrations at Γ", "program": "dft", "known_error": "In our tests on six simple semiconductors and halides, the electrons' coupling lay within 20% of the value that follows from measurements in five (listed by Devreese, arXiv:cond-mat/0004497) and was half of it in CuCl (whose measured phonon we took from memory), and holes, edges of d or f bands and compounds of Pb, Bi or Po weren't tested."}, "notes": ["Spin–orbit coupling is left out. Where an edge is made of the levels of Ta, other than s levels, it can change that carrier's mass severalfold, and the other values change with the mass.", "Masses are in electron masses, at the polar phonons' energy from each band edge, and α is the Fröhlich coupling. The model leaves out short-range forces, which can trap a carrier whatever its α.", "Here k is in the reciprocal vectors of the cell that is given.", "The remaining notes are on the crystal's structure and ground state.", "In a wide-gap oxide of Ti, V, Nb, Ta, Mo or W, the gap in r²SCAN is typically 0 to 15% below the measured edge of absorption, by our tests."], "caution": "Some of these results are doubtful; see the notes after them.", "structure": {"cell": {"a": 5.76, "b": 13.257, "c": 5.75}, "sites": [["Ba", "4i", 0, 0.3527, 0], ["Ba", "4j", 0, 0.144, 0.5], ["Ga", "2a", 0, 0, 0], ["Ta", "2c", 0.5, 0, 0.5], ["O", "4i", 0, 0.1483, 0], ["O", "4j", 0, 0.348, 0.5], ["O", "8o", 0.2559, 0, 0.2557]], "relaxed_in": "r²SCAN", "starting_structure": "a calculated one, made by putting other elements into a structure from the Materials Project or the Crystallography Open Database and relaxing it with the learned potential PET-OMat"}, "values": {"electron_frohlich_coupling": null, "electron_polaron_binding_meV": null, "electron_polaron_mass_m_e": null, "hole_frohlich_coupling": null, "hole_polaron_binding_meV": null, "hole_polaron_mass_m_e": null, "mean_longitudinal_polar_phonon_meV": 62}, "ground_state": {"method": "r²SCAN", "program": "dft", "energy_above_hull_meV_per_atom": 0, "magnetic_order": "none"}, "notes_on_the_results": {"notes": ["ε∞ is 4.15 and ε₀ is 25.1, and 1/ε∞ − 1/ε₀, as a mean over directions, is 0.200. The longitudinal polar modes that screen most lie between 38 and 77 meV.", "Electrons, at the zone-boundary point k = (0, 1, 0): the conductivity mass is 0.55, and α uses ⟨√m⟩² = 0.55. Summed over the polar modes, α is 2.23, and with a mean phonon of 62 meV the length √(ħ/2mω) is 10.6 Å. The polaron is bound by 141 meV, and its mass is 0.85. None of these numbers for the electrons counts as a value, since in r²SCAN another valley at the zone-boundary point k = (0, 0, 0.5), or a flat stretch of the band, lies within 0.05 eV of their edge, and the model leaves that out.", "Holes, at the zone-boundary point k = (0, 1, 0): the conductivity mass is 1.9, and α uses ⟨√m⟩² = 2.5, over 3 bands. Summed over the polar modes, α is 4.73, and with a mean phonon of 62 meV the length √(ħ/2mω) is 5.0 Å. The polaron is bound by 312 meV, and its mass is 12. With the band's anisotropy, the coupling is taken to add to the polaron's mass as α = 5.90 would in a round band. The bands' mixing, which is left out, would make the polaron heavier. By direction and band, the masses run from about 0.55 to 20 or more, so one mass stands for them only roughly. The polaron's mass is unsure, since at so strong a coupling it rises steeply with any error in α, and the carrier may trap itself. None of these numbers for the holes counts as a value, since in r²SCAN another valley at Γ, or a flat stretch of the band, lies within 0.05 eV of their edge, and the model leaves that out."]}, "run_times": {"this_property": ["r²SCAN DFPT Γ-point phonons, permittivity and Born charges with their ground state (14 atoms, 48 k-points, further k-points of its own for the field's response): 32 s on 16 vCPUs (AMD EPYC).", "r²SCAN single point with band energies, 7 runs (14 atoms, 48 k-points): from 6 s (bands at 4 k-points) to 20 s (bands at 56 k-points) on 4 vCPUs (AMD EPYC), summing to 76 s.", "Together these used 14 vCPU-minutes."]}}